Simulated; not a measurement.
{"material": "amorphous Hf₇₉Ti₁₂Zr₉ oxide", "nominal_atomic_percent": {"Hf": 26.33, "O": 66.67, "Ti": 4.0, "Zr": 3.0}, "how_its_cells_were_made": "The learned potential PET-MAD-S 1.6 cooled 6 melts of about 100 atoms (starting temperature 3900 to 4500 K) at 87 to 270 K/ps, with its pressure corrected to DFT's, to 45% of their starting temperature, and then to 300 K in a few ps. VASP, in r²SCAN+rVV10 without spin, then relaxed each glass's atoms and volume at 0 K. Springs kept the hot anions from pairing. So fast a quench leaves more disorder than a real glass has, and the composition may really crystallise or unmix.", "cell": "Number 5 of 6. One cell's values scatter about the glass's.", "atoms_in_the_cell": {"Hf": 27, "O": 68, "Ti": 4, "Zr": 3}, "structure": {"method": "A learned potential's quench, last relaxed in r²SCAN+rVV10 by our DFT code.", "cubic_cell_side_angstrom": 10.709, "positions_angstrom": {"Hf": [[7.38, 3.38, 8.26], [5.22, 6.23, 6.55], [7.53, 7.29, 3.17], [2.11, 6.53, 7.67], [8.37, 2.0, 0.17], [9.9, 1.5, 6.8], [5.85, 5.63, 0.17], [7.75, 4.43, 5.17], [5.09, 3.6, 3.6], [1.19, 9.45, 2.81], [2.77, 1.52, 5.25], [10.38, 7.42, 5.81], [0.37, 4.27, 5.21], [9.47, 8.28, 0.62], [4.8, 2.75, 0.4], [2.42, 6.53, 3.83], [6.88, 1.29, 5.5], [9.65, 4.83, 2.3], [0.01, 3.81, 9.85], [1.07, 0.58, 10.07], [7.46, 8.92, 6.03], [3.1, 3.51, 8.72], [3.79, 0.24, 1.93], [2.04, 3.66, 2.22], [1.42, 6.59, 0.16], [8.77, 10.17, 8.92], [7.03, 10.58, 2.12]], "O": [[10.14, 6.69, 10.21], [7.82, 5.33, 3.31], [3.61, 5.07, 7.32], [2.8, 10.67, 3.73], [0.82, 5.23, 3.26], [6.93, 2.86, 4.17], [1.92, 0.17, 1.15], [8.22, 2.81, 6.42], [0.0, 6.47, 7.66], [3.41, 4.79, 3.43], [3.72, 2.31, 2.36], [6.73, 2.88, 10.14], [2.95, 6.48, 1.5], [5.87, 6.92, 1.92], [10.3, 10.51, 2.82], [0.82, 8.01, 4.14], [7.87, 8.81, 1.83], [4.75, 1.84, 4.79], [3.2, 2.18, 7.09], [4.73, 4.43, 9.73], [1.38, 2.43, 9.1], [2.15, 7.69, 9.41], [10.38, 1.91, 10.68], [1.66, 5.08, 9.17], [7.23, 10.57, 4.09], [0.77, 8.17, 1.31], [6.06, 1.92, 7.39], [0.97, 0.6, 5.9], [2.57, 10.33, 8.79], [6.77, 7.42, 7.17], [1.83, 3.03, 4.44], [9.44, 5.6, 5.59], [9.2, 4.39, 8.67], [3.14, 8.31, 3.05], [5.72, 10.2, 6.08], [3.86, 9.36, 0.53], [6.81, 4.88, 7.06], [1.47, 5.95, 5.66], [9.01, 3.92, 0.68], [8.12, 0.01, 6.93], [0.23, 3.16, 6.78], [9.54, 3.59, 4.0], [10.7, 0.07, 8.14], [7.32, 5.77, 9.71], [5.7, 5.08, 4.87], [2.85, 3.42, 0.35], [4.02, 7.59, 7.75], [1.35, 8.39, 6.76], [0.68, 4.75, 0.87], [10.31, 9.89, 10.36], [5.17, 9.61, 2.73], [8.28, 8.34, 9.66], [8.74, 8.06, 4.67], [4.74, 7.24, 10.39], [0.43, 2.49, 2.38], [9.16, 8.41, 7.22], [4.15, 1.8, 9.45], [6.15, 7.98, 4.64], [9.27, 6.79, 2.04], [8.71, 1.71, 8.75], [5.56, 1.01, 1.25], [9.3, 1.17, 4.92], [5.66, 4.13, 1.68], [8.27, 1.54, 2.16], [3.31, 10.32, 6.27], [7.83, 0.05, 10.69], [3.78, 7.23, 5.23], [5.24, 9.79, 8.87]], "Ti": [[4.31, 7.88, 1.53], [9.8, 1.55, 3.23], [3.98, 8.6, 9.31], [1.61, 10.09, 7.17]], "Zr": [[4.42, 9.13, 4.74], [8.81, 6.62, 8.55], [4.57, 0.62, 7.79]]}}, "density": {"method": "The volume that VASP's r²SCAN+rVV10 gave after the learned potential's quench.", "known_error": "It was 4% from the measured density (root mean square) in 45 oxide glasses and dense films.", "g_per_cm3": 8.61}, "thermal_conductivity": {"method": "Calculated by the harmonic theory of Allen and Feldman, in r²SCAN+rVV10 without spin, by our plane-wave PAW DFT code. That relaxed the cell's atoms again at its volume, to 0.003 eV/Å, and found its force constants by perturbation theory, at 500 eV and Γ. They were interpolated to 4×4×4 wavevectors, with the long-ranged forces of the Born charges. A mode's diffusivity sums its couplings to the others by the heat flux, and we gave that sum's delta function a Gaussian's standard deviation of 1.1 meV, which is four spacings of the lower half of the modes. The modes have Bose–Einstein statistics, and the structure is frozen at every temperature. Anharmonicity, the long free paths of sound waves, any electrons' heat and a film's interfaces are left out.", "known_error": "It usually reads low, and it failed its check on films. For about 55 bulk oxide glasses at room temperature, it gave a median 0.8 of the measured value, and 0.65 to 1.1 for eight in ten. About a quarter of those were measured as diffusivities, which we multiplied by our own heat capacities. For 19 oxide and nitride films the median was 0.8 too, but that range was 0.5 to 1.6, and it predicted the changes between one laboratory's films no better than assuming none. In–Zn and In–Ga–Zn oxides read 0.45 to 0.75, and no oxide of Hf or Zr could be checked. Other temperatures are nearly unchecked, and the cold values can be much lower still, as Si₃N₄'s was at 100 K.", "at_300_k_w_per_m_k": 0.911, "along_x_y_and_z_at_300_k_w_per_m_k": [0.893, 0.891, 0.95], "by_temperature_w_per_m_k": {"100 K": 0.431, "150 K": 0.606, "200 K": 0.741, "250 K": 0.84, "300 K": 0.911, "400 K": 1.0, "500 K": 1.05, "600 K": 1.08}}, "dielectric_response": {"method": "Perturbation theory in r²SCAN+rVV10 by our DFT code, on a shifted 2×2×2 mesh, with the ions' part from the harmonic modes at Γ. One soft mode can dominate that part in a cell.", "known_error": "These weren't themselves checked against measurements. In 356 oxide cells both constants were a median 2% above those of a method in VASP, whose static constant erred by about 25% against measured oxides. That one was 1.6 to 1.8 times too high for five of nine films with much La or Zr, and only 0.4 to 0.6 of the four highest measured constants, those of Nb₂O₅, SrTa₂O₆, LaLuO₃ and a bismuth borate.", "electronic_dielectric_constant": 4.59, "static_dielectric_constant": 20.9, "mean_born_charges_e": {"Hf": 5.08, "O": -2.53, "Ti": 4.7, "Zr": 5.32}}, "notes_on_the_results": {"remarks": ["1 of the 6 melts showed Bragg peaks at first, and ended amorphous only when cooled again, faster."]}, "run_times": ["r²SCAN+rVV10 relaxation, perturbation theory with a field and Allen–Feldman sums in our DFT code (102 atoms): 770 s on 16 vCPUs (AMD EPYC)."]}